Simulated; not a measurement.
{"formula": "RbSeO2F", "space_group": "P2_1/m", "property": "electric field gradients and quadrupole couplings", "method": {"name": "r²SCAN", "program": "dft", "known_error": "In our tests on 74 crystals, 83 quadrupole couplings of various elements lay typically 10% from the measured ones, and within 25% four times in five, though small ones can be far off."}, "notes": ["The gradients are for atoms at rest. Vzz is the tensor's principal value of largest size. A coupling is the size of eQVzz/h, for the isotope's tabulated quadrupole moment Q (Stone, IAEA, INDC(NDS)-0833, 2021).", "The remaining notes are on the crystal's structure and ground state.", "The gap in r²SCAN is typically 20 to 30% too narrow, by our tests."], "caution": "Some of these results are doubtful; see the notes after them.", "structure": {"cell": {"a": 4.665, "b": 6.206, "c": 7.306, "beta": 106.83}, "sites": [["Rb", "2e", 0.1691, 0.25, 0.32], ["Se", "2e", 0.4136, 0.25, 0.8508], ["O", "4f", 0.3432, 0.0372, 0.7118], ["F", "2e", 0.8356, 0.25, 0.9041]], "relaxed_in": "r²SCAN", "starting_structure": "a calculated one, made by putting other elements into a structure from the Materials Project or the Crystallography Open Database and relaxing it with the learned potential PET-OMat"}, "values": {"sites": {"Rb": {"Vzz_1e21_V_per_m2": -2.08, "asymmetry": 0.23, "Vzz_axis": "at 38° to its shortest bond (to O)", "isotope": "87Rb", "quadrupole_coupling_size_MHz": 6.7, "highest_NQR_line_MHz": 3.38}, "Se": {"Vzz_1e21_V_per_m2": -39.7, "asymmetry": 0.86}, "O": {"Vzz_1e21_V_per_m2": 12.3, "asymmetry": 0.49, "isotope": "17O", "quadrupole_coupling_size_MHz": 7.6, "highest_NQR_line_MHz": 2.19}, "F": {"Vzz_1e21_V_per_m2": 16.0, "asymmetry": 0.01}}}, "ground_state": {"method": "r²SCAN", "program": "dft", "energy_above_hull_meV_per_atom": 0, "magnetic_order": "none"}, "notes_on_the_results": {"notes": ["Where the asymmetry is near 1, Vzz's sign and axis say little."]}, "run_times": {"this_property": ["r²SCAN single point with electric field gradients (10 atoms, 200 k-points): 17 s on 4 vCPUs (Intel Xeon)."]}}